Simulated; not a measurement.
{"formula": "BaNb7O9", "space_group": "P4/mmm", "property": "lattice thermal conductivity", "of": {"temperature_K": 300}, "method": {"name": "the phonons' Boltzmann equation with three-phonon, four-phonon and isotope scattering but none by electrons, and wave-like tunnelling between branches, on forces from r²SCAN", "program": "The DFT code, phono3py 4.13 and FourPhonon 1.3, with our own scripts for the force constants", "known_error": "In our test on six metals, against the lattice's part in published calculations that have the electrons' scattering, three came within 15% and three were about 2 to 4 times too high, and four carbides and nitrides that we checked for their high values were 4 to 9 times too high."}, "notes": ["The crystal is taken as perfectly ordered, and any mixing of its elements on one kind of site, as in a solid solution, would usually lower the conductivity, and greatly if their masses differ widely.", "The conductivity is a mean over directions, for the perfect lattice as it is at 0 K, whether or not that survives to this temperature.", "The force constants were fitted to the forces in 68 randomly displaced supercells, without the long-range forces of Born charges, which need a gap.", "In r²SCAN the crystal has no gap, or one of under 0.1 eV. Heat that electrons carry, which is most of a good metal's, is left out, and so is their scattering of phonons. In our test, InAs, InSb and black phosphorus, whose calculated gaps are under 0.1 eV, came within 13% of their measured conductivities. Cu, TiC and θ-TaN came within 15% of the lattice's part in published calculations that have that scattering, but W was 4 times as high. Al was about 2 to 3.5 times as high as published even without it.", "The strongest bonds set the cubic forces' share, which says little of a loosely held atom.", "The carriers' medians are weighted by the heat that each mode carries, and that of the free path needn't be the product of the other two. These medians follow whichever modes still carry the heat, so more scattering can raise them.", "The carriers' speed along a direction is only its part that way, and the figures that name no direction are of the mean.", "Branches are counted from the lowest at each wavevector.", "The phonons' mesh has 363 wavevectors, and a listed mode's share of the heat is that of all its equivalent wavevectors together. The modes nearest Γ also stand for the longer waves that the mesh misses, so their shares, and those of the lowest frequencies, depend on the mesh.", "Tunnelling between branches is in the conductivity, and is left out of the shares of the heat and of the medians. Tunnelling isn't calculated again for any figure in grains, with one isotope or without four-phonon scattering.", "The grains' walls are taken to scatter every phonon.", "The heat capacity and the diffusivity too are the vibrations' alone.", "The supercells' electrons are smeared by 0.2 eV, which weakens any anomaly that comes from the Fermi surface.", "Wavevectors q are in the reciprocal axes of the conventional cell."], "structure": {"cell": {"a": 4.2, "c": 12.451}, "sites": [["Ba", "1a", 0, 0, 0], ["Nb", "1d", 0.5, 0.5, 0.5], ["Nb", "2h", 0.5, 0.5, 0.1684], ["Nb", "4i", 0, 0.5, 0.3284], ["O", "1c", 0.5, 0.5, 0], ["O", "2e", 0, 0.5, 0.5], ["O", "2g", 0, 0, 0.3344], ["O", "4i", 0, 0.5, 0.1609]], "relaxed_in": "r²SCAN", "starting_structure": "a measured one from the Crystallography Open Database"}, "values": {"conductivity_W_per_m_K": 13, "conductivity_by_axis_W_per_m_K": {"a": 17, "b": 17, "c": 6.2}, "isotopically_pure_conductivity_W_per_m_K": 13, "conductivity_in_100_nm_grains_W_per_m_K": 9.4, "lattice_thermal_diffusivity_mm2_per_s": 5.2, "isochoric_heat_capacity_MJ_per_m3_K": 2.58, "heat_carriers": {"median_free_path_nm": 25, "median_speed_km_per_s": 2.7, "median_lifetime_ps": 10, "percent_of_heat_capacity_that_carries_half_the_heat": 3.9}, "heat_carriers_along_the_best_direction": {"median_speed_km_per_s": 2.1, "median_lifetime_ps": 9.8, "percent_of_heat_capacity_that_carries_half_the_heat": 3.1}, "heat_carriers_along_the_worst_direction": {"median_speed_km_per_s": 2.7, "median_lifetime_ps": 19, "percent_of_heat_capacity_that_carries_half_the_heat": 0.23}, "frequency_below_which_heat_is_carried_cm-1": {"50%": 132, "90%": 302}, "percent_of_heat_by_frequency_cm-1": {"0 to 100": 37, "100 to 200": 33, "200 to 300": 19, "300 to 400": 2, "400 to 500": 1, "500 to 600": 7}, "percent_of_heat_by_branch": {"1": 13, "2": 10, "3": 7, "4": 6, "5": 9, "6": 4, "7 to 51": 51}, "modes_that_carry_the_most_heat": [{"branch": 2, "at": "q = (1/11, 0, 0)", "equivalent_wavevectors": 4, "frequency_cm-1": 29, "speed_km_per_s": 3.9, "lifetime_ps": 79, "percent_of_heat": 3.3}, {"branch": 5, "at": "q = (1/11, 0, 1/3)", "equivalent_wavevectors": 8, "frequency_cm-1": 77, "speed_km_per_s": 5.4, "lifetime_ps": 19, "percent_of_heat": 3.0}, {"branch": 1, "at": "q = (1/11, 0, 0)", "equivalent_wavevectors": 4, "frequency_cm-1": 28, "speed_km_per_s": 3.8, "lifetime_ps": 76, "percent_of_heat": 3.0}, {"branch": 1, "at": "q = (1/11, 0, 1/3)", "equivalent_wavevectors": 8, "frequency_cm-1": 44, "speed_km_per_s": 3.7, "lifetime_ps": 36, "percent_of_heat": 2.7}, {"branch": 3, "at": "q = (1/11, 0, 0)", "equivalent_wavevectors": 4, "frequency_cm-1": 56, "speed_km_per_s": 6.6, "lifetime_ps": 23, "percent_of_heat": 2.6}, {"branch": 3, "at": "q = (0, 0, 1/3)", "equivalent_wavevectors": 2, "frequency_cm-1": 60, "speed_km_per_s": 6.0, "lifetime_ps": 28, "percent_of_heat": 1.9}, {"branch": 1, "at": "q = (0, 0, 1/3)", "equivalent_wavevectors": 2, "frequency_cm-1": 34, "speed_km_per_s": 3.6, "lifetime_ps": 54, "percent_of_heat": 1.3}, {"branch": 2, "at": "q = (0, 0, 1/3)", "equivalent_wavevectors": 2, "frequency_cm-1": 34, "speed_km_per_s": 3.6, "lifetime_ps": 54, "percent_of_heat": 1.3}], "heat_capacity_weighted_anharmonic_linewidth_percent_of_frequency": 0.6, "cubic_forces_at_classical_thermal_displacements_percent_of_harmonic": 14, "four_phonon_percent_of_heat_carrying_phonons_scattering": 8, "tunnelling_percent_of_conductivity": 2}, "ground_state": {"method": "r²SCAN", "program": "dft", "energy_above_hull_meV_per_atom": 0, "magnetic_order": "none"}, "notes_on_the_results": {"notes": ["The conductivity would be 10% higher without four-phonon scattering, and 2% lower in the relaxation-time approximation.", "Our own correction for the longest sound waves, which phono3py's mesh samples poorly, gives 10% of the conductivity.", "A separate calculation of its harmonic spectrum, by frozen waves, found no imaginary mode at its own wavevectors."]}, "run_times": {"this_property": ["Drawing of randomly displaced supercells: 2 s on 4 vCPUs (AMD EPYC).", "r²SCAN single point, 72 runs: from 24 s (68 atoms, 18 k-points) to 3.1 min (85 atoms, 48 k-points) on 16 vCPUs, summing to 86 min.", "phono3py and FourPhonon, phonon Boltzmann transport with three-phonon scattering and randomly sampled four-phonon processes, after a fit of force constants to given forces (17 atoms, 363 three-phonon q-points): 3.0 min on 16 vCPUs (AMD EPYC).", "Together these used 24 vCPU-hours."]}}